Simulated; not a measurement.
{"material": "amorphous Si₈₇P₁₃ oxide", "nominal_atomic_percent": {"O": 67.37, "P": 4.24, "Si": 28.38}, "how_its_cells_were_made": "The learned potential PET-MAD-S 1.6 cooled 6 melts of about 98 atoms (starting temperature 4200 to 4500 K) at 92 to 99 K/ps, with its pressure corrected to DFT's, to 45% of their starting temperature, and then to 300 K in a few ps. VASP, in r²SCAN+rVV10 without spin, then relaxed each glass's atoms and volume at 0 K. Springs kept the hot anions from pairing. So fast a quench leaves more disorder than a real glass has, and the composition may really crystallise or unmix.", "cell": "Number 2 of 6. One cell's values scatter about the glass's.", "atoms_in_the_cell": {"O": 66, "P": 4, "Si": 28}, "structure": {"method": "A learned potential's quench, last relaxed in r²SCAN+rVV10 by our DFT code.", "cubic_cell_side_angstrom": 11.035, "positions_angstrom": {"O": [[5.73, 8.77, 9.68], [3.01, 1.5, 1.38], [10.92, 2.13, 4.0], [3.78, 2.38, 7.48], [7.96, 7.21, 0.8], [0.14, 8.97, 3.15], [2.78, 10.49, 10.99], [5.43, 4.95, 7.42], [10.17, 10.7, 0.67], [4.72, 2.01, 3.27], [4.75, 5.46, 3.46], [7.94, 5.36, 7.99], [7.51, 10.9, 0.73], [7.1, 5.19, 5.39], [8.37, 1.88, 4.85], [4.09, 6.56, 1.16], [7.4, 7.09, 3.39], [9.1, 3.61, 2.84], [3.79, 3.93, 1.6], [10.12, 3.96, 8.65], [5.04, 0.6, 10.89], [9.52, 10.21, 9.27], [10.22, 8.22, 0.14], [2.35, 2.9, 3.6], [4.87, 0.99, 5.77], [3.71, 9.12, 2.13], [3.16, 8.49, 9.54], [7.97, 9.65, 7.36], [10.14, 8.04, 7.43], [7.21, 0.52, 9.29], [0.73, 10.21, 5.28], [4.57, 0.01, 8.1], [5.5, 10.54, 3.64], [6.2, 4.81, 1.24], [0.47, 4.6, 3.32], [10.03, 5.85, 1.55], [0.43, 7.67, 5.28], [3.03, 0.13, 4.13], [7.25, 3.05, 6.94], [8.6, 9.3, 2.38], [0.1, 5.58, 7.06], [9.02, 0.94, 2.59], [1.98, 8.14, 0.63], [2.55, 0.45, 6.64], [3.45, 6.49, 5.66], [9.42, 5.84, 4.21], [1.18, 2.98, 8.1], [1.79, 7.54, 7.46], [9.6, 6.22, 9.9], [3.21, 4.42, 8.88], [3.04, 9.08, 5.7], [4.64, 6.48, 9.47], [2.62, 7.02, 3.19], [9.85, 3.27, 6.34], [4.45, 8.0, 7.56], [8.89, 1.02, 7.38], [8.02, 7.44, 5.93], [5.55, 4.03, 9.88], [6.14, 8.69, 1.86], [6.83, 2.32, 0.33], [2.86, 1.89, 9.85], [4.92, 7.99, 4.12], [1.13, 3.73, 5.79], [9.57, 9.31, 5.18], [8.11, 4.3, 10.42], [0.88, 9.5, 9.86]], "P": [[4.02, 0.9, 7.09], [10.99, 9.01, 4.59], [4.66, 7.99, 9.1], [2.21, 9.17, 10.53]], "Si": [[2.31, 10.48, 5.39], [0.94, 3.35, 4.26], [4.56, 0.7, 4.18], [9.35, 2.16, 3.58], [6.7, 3.88, 11.01], [2.67, 2.92, 8.59], [3.94, 6.69, 4.14], [8.59, 2.29, 6.41], [5.09, 9.13, 2.98], [8.89, 8.63, 6.54], [8.35, 10.89, 8.36], [8.84, 10.73, 1.63], [3.43, 2.62, 2.47], [0.08, 3.9, 7.2], [9.47, 6.8, 0.35], [10.37, 9.65, 10.5], [7.59, 8.06, 2.11], [9.99, 4.99, 2.94], [0.33, 7.12, 6.85], [3.07, 7.67, 1.78], [6.65, 0.81, 10.79], [3.49, 0.95, 10.98], [4.73, 4.96, 8.87], [7.98, 6.37, 4.72], [6.95, 4.65, 6.92], [8.98, 4.91, 9.18], [4.75, 5.2, 1.84], [3.14, 7.76, 6.61]]}}, "density": {"method": "The volume that VASP's r²SCAN+rVV10 gave after the learned potential's quench.", "known_error": "It was 4% from the measured density (root mean square) in 45 oxide glasses and dense films.", "g_per_cm3": 2.43}, "thermal_conductivity": {"method": "Calculated by the harmonic theory of Allen and Feldman, in r²SCAN+rVV10 without spin, by our plane-wave PAW DFT code. That relaxed the cell's atoms again at its volume, to 0.003 eV/Å, and found its force constants by perturbation theory, at 500 eV and Γ. They were interpolated to 4×4×4 wavevectors, with the long-ranged forces of the Born charges. A mode's diffusivity sums its couplings to the others by the heat flux, and we gave that sum's delta function a Gaussian's standard deviation of 1.6 meV, which is four spacings of the lower half of the modes. The modes have Bose–Einstein statistics, and the structure is frozen at every temperature. Anharmonicity, the long free paths of sound waves, any electrons' heat and a film's interfaces are left out.", "known_error": "It usually reads low, and it failed its check on films. For about 55 bulk oxide glasses at room temperature, it gave a median 0.8 of the measured value, and 0.65 to 1.1 for eight in ten. About a quarter of those were measured as diffusivities, which we multiplied by our own heat capacities. For 19 oxide and nitride films the median was 0.8 too, but that range was 0.5 to 1.6, and it predicted the changes between one laboratory's films no better than assuming none. In–Zn and In–Ga–Zn oxides read 0.45 to 0.75, and no oxide of Hf or Zr could be checked. Other temperatures are nearly unchecked, and the cold values can be much lower still, as Si₃N₄'s was at 100 K.", "at_300_k_w_per_m_k": 0.934, "along_x_y_and_z_at_300_k_w_per_m_k": [0.741, 1.07, 0.994], "by_temperature_w_per_m_k": {"100 K": 0.463, "150 K": 0.643, "200 K": 0.77, "250 K": 0.863, "300 K": 0.934, "400 K": 1.03, "500 K": 1.09, "600 K": 1.13}}, "dielectric_response": {"method": "Perturbation theory in r²SCAN+rVV10 by our DFT code, on a shifted 2×2×2 mesh, with the ions' part from the harmonic modes at Γ. One soft mode can dominate that part in a cell.", "known_error": "These weren't themselves checked against measurements. In 356 oxide cells both constants were a median 2% above those of a method in VASP, whose static constant erred by about 25% against measured oxides. That one was 1.6 to 1.8 times too high for five of nine films with much La or Zr, and only 0.4 to 0.6 of the four highest measured constants, those of Nb₂O₅, SrTa₂O₆, LaLuO₃ and a bismuth borate.", "electronic_dielectric_constant": 2.27, "static_dielectric_constant": 4.23, "mean_born_charges_e": {"O": -1.59, "P": 3.47, "Si": 3.26}}, "run_times": ["r²SCAN+rVV10 relaxation, perturbation theory with a field and Allen–Feldman sums in our DFT code (98 atoms): 334 s on 16 vCPUs (AMD EPYC)."]}